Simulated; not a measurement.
{"material": "A free film of polar orthorhombic (Pca2₁) Hf0.5Zr0.5O2 with (011) faces, 8 layers of cations thick, at its crystal's own lattice, with 3 × (H2O taken up) on each face of the cell, with 1 × (H⁺ taken off on the polarisation's positive face and H⁺ added on its negative one) in the cell", "series": ["A free film of a compound in the phase polar orthorhombic (Pca2₁) with (011) faces, 8 layers of cations thick, at its crystal's own lattice, with 3 × (H2O taken up) on each face of the cell, with 1 × (H⁺ taken off on the polarisation's positive face and H⁺ added on its negative one) in the cell. What changes is the compound.", "A free film of polar orthorhombic (Pca2₁) Hf0.5Zr0.5O2 with (011) faces, at its crystal's own lattice, with 3 × (H2O taken up) on each face of the cell, with 1 × (H⁺ taken off on the polarisation's positive face and H⁺ added on its negative one) in the cell. What changes is the thickness.", "A free film of polar orthorhombic (Pca2₁) Hf0.5Zr0.5O2 with (011) faces, 8 layers of cations thick, at its crystal's own lattice, with n × (H2O taken up) on each face of the cell, with 1 × (H⁺ taken off on the polarisation's positive face and H⁺ added on its negative one) in the cell. What changes is the number n.", "A free film of polar orthorhombic (Pca2₁) Hf0.5Zr0.5O2 with (011) faces, 8 layers of cations thick, at its crystal's own lattice, with 3 × (H2O taken up) on each face of the cell. What changes is what cancels the polarisation's bound charge."], "method": "Plane-wave PAW DFT in VASP 6.6.1, with static nuclei and a 600 eV cutoff, on a neutral periodic film of Zr8Hf8O38H12 with 14 Å of vacuum and a dipole correction. It was cut from the crystal's r²SCAN+rVV10 structure (indexed on a cell of 5.248, 5.039 and 5.061 Å at 90.0°, 90.2° and 90.0°), with a face of 5.248 × 7.142 Å at 89.9°. Hf and Zr fill alternate planes, which cross the film. Energies are on a 2×1 k-mesh that is shifted off Γ. Levels are on a 2×2 one with Γ, which can miss a band's edge, and so are HSE06's energies, as differences from r²SCAN+rVV10's. One-shot HSE06 is HSE06's energy and levels on r²SCAN+rVV10's orbitals, without self-consistency. There is no vibrational energy, substrate or electrode. The learned potential PET-MAD, with an electrostatic term of ours, relaxed 1871 arrangements of a face on 2 cuts of the crystal, with the inside held, and then 64 whole films. It also relaxed 7 starts made from the forms that like films take at another thickness or strain, in a smaller cell or in a like compound, or from its own with Hf and Zr exchanged. This film comes from such a start. With steps from PET-MAD, r²SCAN+rVV10 relaxed 12 structures, and this is the lowest that keeps the phase. The others ended +0.06, +0.09, +0.10, +0.11, +0.14, +0.19, +0.21, +0.21, +0.22, +0.22 and +0.23 eV from it. No larger cell was searched, and no other phase unless this film or a like one fell into it. Every atom was free, with no symmetry. The other functionals' values are single points on that structure and on its crystal's. By our own marks, a film keeps its phase if at most a twentieth of its middle layers' bonds break, as few are new, and as vectors they lie within 0.35 Å of the crystal's on average. A bond that moves by over 1.2 Å counts as broken.", "known_errors": ["We have no measured energy for this sort of ending.", "The crystals' ionisation energies in HSE06, one-shot or self-consistent, against 9 from photoemission on oxides and GaN: 7% off on average (our mark is 10%), and 3 are too large in size; the changes between them are 71% off (mark 50%), and 24 of 27 go the right way. This missed our marks.", "A search with twice the effort, from another seed, found a lower form, by over 0.02 J/m², in 3 of 34 films with an ending or moved ions that keep their phase. The largest gain was 0.09 J/m², or 8% of their mean surface energy.", "The records give the forms so found, but a film with no such start may have missed as much.", "With hydrogen on the faces, the levels depend on which of several nearly tied arrangements is lowest. In 33 of our first 94 watered films with several forms, those within 0.1 eV of each other differed by over 0.5 eV in the vacuum's step, and by up to 1.9 eV, or 30% of an ionisation energy.", "In PBEsol, Quantum ESPRESSO's energies for each area differ from VASP's by 1.1% on average, in 82 of our bare films.", "On average over the 306 of our bare Hf0.5Zr0.5O2 films that had both, one-shot HSE06 differs from self-consistent HSE06 by 0.2% in the energy for each area, +0.05 eV (+0.6%) in the ionisation energy and +0.13 eV (+2.4%) in the gap."], "doubts": ["Some of these results are doubtful; see the notes after them."], "thickness_at_the_crystal's_density_nm": 1.43, "r²SCAN+rVV10_phase": "Of the 81 bonds that its middle has as cut, it has broken 0, and it has made 0 new. As vectors they lie 0.08 Å from the crystal's. The coordination there is 6.8. So it keeps its phase.", "energies": {"about": "The film's energy over that of its crystal and the gases, for the area of its two faces, so it's their mean. The cell takes up 6 H2O, as free molecules at 0 K.", "surface_energy_J_per_m2": {"r²SCAN+rVV10": -0.113, "r²SCAN": -0.17, "PBEsol": -0.251, "LDA": -0.512, "one-shot HSE06": -0.074}, "the_compound's_usual_phase": "monoclinic (P2₁/c)", "the_film's_energy_over_that_phase's_crystal_and_the_gases_meV_per_cation": {"r²SCAN+rVV10": 5.7, "r²SCAN": 4.8, "PBEsol": -18.1, "LDA": -106.4, "one-shot HSE06": 44.5}, "its_own_crystal's_part_of_that_meV_per_cation": {"r²SCAN+rVV10": 38.7, "r²SCAN": 54.6, "PBEsol": 55.2, "LDA": 43.3, "one-shot HSE06": 66.1}, "coverage": "8.00 × (H2O taken up) per nm²", "energy_of_the_change_from_the_bare_film_eV": {"for": "the whole cell", "r²SCAN+rVV10": -10.047, "r²SCAN": -9.114, "PBEsol": -8.902, "LDA": -11.182, "one-shot HSE06": -7.999, "methods_agree_on_the_sign": "yes"}}, "r²SCAN+rVV10_stress": {"about": "The film's stress beyond its crystal's, as the mean of its two faces. It's positive where a face would shrink, and x is along the cell's first axis.", "surface_stress_N_per_m": {"xx": -0.23, "yy": 1.1, "xy": -0.12}}, "r²SCAN+rVV10_polarisation": {"the_crystal's_bound_charge_by_formal_charges": "0.91 e on each face of the cell (39 μC/cm²), positive on the bottom", "opposite_charge_of_the_moved_ions_e": 1, "cations'_mean_shift_against_the_anions_along_x_y_and_the_normal_A": {"in_the_crystal": [0.016, 0.204, -0.203], "in_the_film's_middle": [0.013, 0.213, -0.222]}, "about_that_shift": "The film's is the crystal's, plus the mean change in each middle cation's offset from the centre of the 8 anions that are its nearest in the unstrained crystal.", "that_shift_in_the_middle_along_the_crystal's_as_percent_of_it": 107}, "levels_eV": {"the_top's_vacuum_over_the_bottom's": {"r²SCAN+rVV10": 0.65, "r²SCAN": 0.65, "PBEsol": 0.67, "LDA": 0.71}, "about_the_edges": "Against the vacuum beside each face. The film's own edges are its last filled and first empty levels, wherever in the film they lie. The crystal's edges are those of the bulk, placed by the mean potential at the middle layers' cations, so they leave out surface states and confinement.", "the_film's_own_edges": {"r²SCAN+rVV10": {"top": {"ionisation_energy": 6.69, "electron_affinity": 2.03}, "bottom": {"ionisation_energy": 6.04, "electron_affinity": 1.39}, "gap": 4.66}, "one-shot HSE06": {"top": {"ionisation_energy": 7.44, "electron_affinity": 1.56}, "bottom": {"ionisation_energy": 6.8, "electron_affinity": 0.91}, "gap": 5.89}}, "the_crystal's_edges": {"r²SCAN+rVV10": {"top": {"ionisation_energy": 6.69, "electron_affinity": 2.12}, "bottom": {"ionisation_energy": 6.05, "electron_affinity": 1.47}, "gap": 4.58}, "one-shot HSE06": {"top": {"ionisation_energy": 7.45, "electron_affinity": 1.65}, "bottom": {"ionisation_energy": 6.8, "electron_affinity": 1.01}, "gap": 5.79}}, "change_in_the_crystal's_ionisation_energy_from_the_bare_film_as_the_faces'_mean": {"r²SCAN+rVV10": 0.12, "one-shot HSE06": 0.12, "methods_agree_on_the_sign": "yes"}}, "r²SCAN+rVV10_structure": {"about": "Coordinations are Hoppe's effective ones, with their weighted bond lengths. An anion's charge is Bader's, with its hydrogens'. A face's anions are those down to 1.2 Å under its outer layer of cations.", "space_group_within_0.05_A": "P1", "its_cut_leaves_two_like_faces": false, "the_crystal": {"coordination": 6.8, "bond_A": 2.139, "bader_charge_e": 2.67, "anions": ["4 O on 3 cations at 2.11 Å, -1.33 e", "4 O on 4 cations at 2.18 Å, -1.34 e"]}, "layers_of_cations_from_the_top": {"coordination": [6.3, 6.7, 6.7, 6.8, 6.8, 6.8, 6.6, 6.2], "bond_A": [2.118, 2.139, 2.14, 2.14, 2.141, 2.144, 2.144, 2.104], "bader_charge_e": [2.66, 2.68, 2.67, 2.67, 2.67, 2.67, 2.67, 2.67]}, "spacings_between_them_A": [1.706, 1.815, 1.769, 1.805, 1.751, 1.831, 1.623], "their_changes_from_the_crystal's_percent": [-4.0, 1.1, -0.4, 0.6, -1.5, 2.1, -8.7], "each_face's_anions_and_any_foreign_ones_inside": {"top": ["3 O on 3 cations at 2.10 Å, -1.31 e", "1 OH on 1 cation at 2.09 Å, -0.68 e", "2 OH on 2 cations at 2.21 Å, -0.71 e", "1 OH2 on 0 cations, -0.00 e", "1 OH2 on 1 cation at 2.25 Å, +0.02 e"], "bottom": ["1 O on 2 cations at 2.01 Å, -1.28 e", "2 O on 3 cations at 2.11 Å, -1.32 e", "2 OH on 1 cation at 2.07 Å, -0.69 e", "1 OH on 3 cations at 2.26 Å, -0.69 e", "1 OH2 on 1 cation at 2.18 Å, +0.00 e"]}, "cell_A": [[5.248, 0.0, 0.0], [0.018, 7.142, 0.0], [0.0, 0.0, 31.7]], "fractional_positions": {"H": "0.4400 0.6133 0.7792; 0.5714 0.1052 0.7734; 0.8731 0.3539 0.7727; 0.7399 0.5970 0.7709; 0.0586 0.4829 0.7489; 0.7994 0.9888 0.7266; 0.1522 0.9331 0.7177; 0.6110 0.2156 0.2740; 0.3106 0.7933 0.2626; 0.6329 0.9057 0.2609; 0.8744 0.7720 0.2463; 0.0480 0.4960 0.2208", "O": "0.9744 0.4694 0.7765; 0.5782 0.6730 0.7643; 0.6490 0.1952 0.7548; 0.3364 0.9564 0.7181; 0.8376 0.8942 0.7051; 0.2531 0.4949 0.7045; 0.7282 0.4583 0.6919; 0.1115 0.2106 0.6630; 0.2144 0.7501 0.6484; 0.6144 0.1392 0.6455; 0.7206 0.7192 0.6385; 0.3480 0.4624 0.6074; 0.8481 0.3948 0.5919; 0.2510 0.0046 0.5904; 0.7503 0.9661 0.5804; 0.1107 0.7177 0.5511; 0.2216 0.2557 0.5346; 0.6114 0.6419 0.5340; 0.7221 0.2171 0.5254; 0.3567 0.9626 0.4955; 0.2519 0.5107 0.4780; 0.8539 0.8933 0.4779; 0.7508 0.4696 0.4689; 0.1084 0.2157 0.4417; 0.2303 0.7634 0.4215; 0.6068 0.1366 0.4212; 0.7328 0.7167 0.4117; 0.3579 0.4631 0.3858; 0.8744 0.3632 0.3694; 0.2544 0.0222 0.3651; 0.7499 0.9744 0.3533; 0.1112 0.7260 0.3302; 0.6116 0.5851 0.3173; 0.2361 0.2653 0.3079; 0.7426 0.2237 0.2952; 0.3447 0.9215 0.2708; 0.8244 0.8991 0.2564; 0.0085 0.5621 0.2462", "Zr": "0.4558 0.2442 0.6983; 0.9529 0.9765 0.6382; 0.4514 0.7399 0.5874; 0.9543 0.4780 0.5284; 0.4566 0.2441 0.4748; 0.9546 0.9860 0.4140; 0.4653 0.7476 0.3623; 0.9692 0.4880 0.3086", "Hf": "0.5125 0.7067 0.6947; 0.0102 0.4888 0.6471; 0.5171 0.2280 0.5834; 0.0197 0.9960 0.5308; 0.5214 0.7299 0.4705; 0.0244 0.4988 0.4208; 0.5205 0.2427 0.3570; 0.0451 0.0140 0.3084"}}, "notes_on_the_results": {"doubts": ["The bare film that its change counts from is only metastable, 0.35 J/m² over one that has left the phase, in r²SCAN+rVV10.", "Some of its molecules are on no cation, and can turn at little cost, so its levels and the vacuum's step are those of just one of many nearly tied arrangements."]}, "run_times": ["a crystal's r²SCAN+rVV10 relaxation in VASP, with steps from PET-MAD, 2 runs (12 atoms): 255 to 281 s each on 16 vCPUs (AMD EPYC, Intel Xeon).", "a search of the faces with the learned potential PET-MAD, 6 runs (48 to 66 atoms): 553 to 1,308 s each on 16 vCPUs (AMD EPYC, Intel Xeon).", "a film's r²SCAN+rVV10 relaxation in VASP, with steps from PET-MAD, 18 runs (48 to 66 atoms): 423 to 2,193 s each on 16 vCPUs (AMD EPYC, Intel Xeon).", "relaxations with the learned potential PET-MAD, 5 runs (48 to 66 atoms): 47 to 84 s each on 8 vCPUs (AMD EPYC, Intel Xeon).", "a film's single points in VASP, in r²SCAN+rVV10, r²SCAN, PBEsol and the LDA, with Bader's charges by critic2, 2 runs (48 to 66 atoms): 595 to 788 s each on 16 vCPUs (AMD EPYC, Intel Xeon).", "a film's one-shot HSE06 single point in VASP, after one in r²SCAN+rVV10, 2 runs (48 to 66 atoms): 780 to 974 s each on 16 vCPUs (AMD EPYC, Intel Xeon).", "a crystal's single points in VASP, in r²SCAN+rVV10, r²SCAN, PBEsol and the LDA, with Bader's charges by critic2 (12 atoms): 135 s on 8 vCPUs (AMD EPYC).", "a crystal's one-shot HSE06 single point in VASP, after one in r²SCAN+rVV10, 3 runs (12 atoms): 174 to 210 s each on 8 vCPUs (AMD EPYC).", "a crystal's single points in VASP, in r²SCAN+rVV10, r²SCAN, PBEsol and the LDA, with Bader's charges by critic2, 2 runs (12 atoms): 169 to 322 s each on 16 vCPUs (AMD EPYC).", "a film's HSE06 single point in VASP, after one in r²SCAN+rVV10 (48 atoms): 4,811 s on 32 vCPUs (AMD EPYC).", "a crystal's HSE06 single point in VASP, after one in r²SCAN+rVV10 (12 atoms): 1,441 s on 32 vCPUs (AMD EPYC).", "a molecule's r²SCAN+rVV10 relaxation in VASP, and its single points in the other functionals (3 atoms): 457 s on 16 vCPUs (AMD EPYC)."]}